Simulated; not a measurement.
{"formula": "SrCa3Sn4O12", "space_group": "Pm", "property": "Bader charges", "method": {"name": "r²SCAN, with Bader's analysis of the density", "program": "our DFT code", "known_error": "In our tests on over 100 crystals, our DFT code's and VASP's mean charges of an element differed by 0.01 e in the median, and by about 0.3 e at most, in perchlorates, where our DFT code's match a calculation with all the electrons."}, "notes": ["A Bader charge is not an oxidation state: in a salt it's usually smaller, and in an alloy it also counts how the atoms share the space.", "Our own script averages the atoms' charges, and gives any maximum of the density on a bond between two like atoms of a non-metal or metalloid to those atoms.", "The values leave out spin–orbit coupling.", "The remaining notes are on the crystal's structure and ground state.", "The gap in r²SCAN is typically 20 to 30% too narrow, by our tests."], "structure": {"cell": {"a": 5.567, "b": 7.949, "c": 5.7, "beta": 90.04}, "sites": [["Sr", "1a", -0.0007, 0, 0.0026], ["Ca", "1a", 0.474, 0, 0.4919], ["Ca", "1b", 0.5001, 0.5, 0.5897], ["Ca", "1b", 0.9777, 0.5, 0.0977], ["Sn", "2c", 0.4888, 0.2528, 0.0423], ["Sn", "2c", 0.9898, 0.252, 0.5448], ["O", "1a", 0.5668, 0, 0.0809], ["O", "1a", 0.8897, 0, 0.561], ["O", "1b", 0.0889, 0.5, 0.5109], ["O", "1b", 0.3877, 0.5, 1.0008], ["O", "2c", 0.1962, 0.2086, 0.2527], ["O", "2c", 0.2927, 0.1997, 0.7427], ["O", "2c", 0.6938, 0.305, 0.3367], ["O", "2c", 0.7903, 0.3024, 0.8414]], "relaxed_in": "r²SCAN", "starting_structure": "a calculated one from the Materials Project"}, "values": {"mean_charges_e": {"Sr": 1.61, "Ca": 1.61, "Sn": 2.57, "O": -1.39}, "mean_basin_volumes_Å3": {"Sr": 15.3, "Ca": 11.7, "Sn": 9.7, "O": 13.6}}, "ground_state": {"method": "r²SCAN", "program": "our DFT code", "energy_above_hull_meV_per_atom": 8, "magnetic_order": "none"}, "run_times": {"this_property": ["Our DFT code, r²SCAN single point with Bader charges (20 atoms, 150 k-points): 16 s on 16 vCPUs (AMD EPYC)."]}}